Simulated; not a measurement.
{"formula": "Ba2ZnO3", "space_group": "C2/c", "property": "Seebeck coefficient against doping and temperature", "of": {"carriers": "holes"}, "method": {"name": "Boltzmann equation at a constant relaxation time, on HSE06's bands with spin–orbit coupling, as our own script fitted them to its levels and r²SCAN's", "program": "The DFT code and BoltzTraP2 26.3.1", "known_error": "In our only tests with gaps over 1 eV in r²SCAN, on three oxides and TiCoSb, whose gaps reach 2.2 eV, it fell short of all 14 measured coefficients, typically by a third. Our checks add no k-points between the lines that a note describes, so a value can occasionally be off by several times what they show, above all where many bands cross near an edge, as in a supercell."}, "notes": ["Each mass is that of one parabolic band with as many holes and the same conductivity or Seebeck coefficient.", "While one sign of carrier conducts, the coefficient depends on how the relaxation time changes with energy, and not on its length. The second set of values has scattering in proportion to the density of states, which in doped crystals missed measurements by more, nearly always falling short, and sometimes had the wrong sign.", "Doping only moves the Fermi level in the static crystal's bands, which is crude at 10²¹ per cm³. Phonon drag and polarons are left out, and whether the crystal can be so doped or so heated isn't calculated.", "The remaining notes are on the crystal's structure and ground state.", "The gap in r²SCAN is typically 20 to 30% too narrow, by our tests."], "caution": "Some of these results are doubtful; see the notes after them.", "structure": {"cell": {"a": 5.849, "b": 11.374, "c": 12.585, "beta": 93.29}, "sites": [["Ba", "8f", 0.2336, 0.2051, 0.3474], ["Ba", "8f", 0.2409, 0.1037, 0.925], ["Zn", "8f", 0.2294, 0.4983, 0.8362], ["O", "4e", 0, 0.003, 0.25], ["O", "4e", 0, 0.4063, 0.25], ["O", "8f", 0.1818, 0.3297, 0.8669], ["O", "8f", 0.2271, 0.0985, 0.5352]], "relaxed_in": "r²SCAN", "starting_structure": "a measured one from the Crystallography Open Database"}, "values": {"net_doping_per_cm3": [1e+18, 1e+19, 1e+20, 1e+21], "seebeck_coefficient_microvolt_per_K": {"300 K": [709, 511, 314, 125], "600 K": [769, 571, 372, 174], "900 K": [798, 600, 402, 202]}, "seebeck_coefficient_with_scattering_by_density_of_states_microvolt_per_K": {"300 K": [671, 473, 280, 115], "600 K": [747, 549, 351, 156], "900 K": [778, 579, 381, 181]}, "seebeck_coefficient_by_axis_microvolt_per_K": {"best conducting": {"300 K": [714, 515, 318, 124], "600 K": [762, 564, 365, 164], "900 K": [787, 589, 390, 189]}, "second": {"300 K": [686, 488, 295, 157], "600 K": [826, 628, 431, 246], "900 K": [858, 659, 461, 262]}, "third": {"300 K": [656, 458, 261, 88], "600 K": [761, 563, 367, 190], "900 K": [837, 638, 441, 255]}}, "conductivity_over_relaxation_time_1e18_per_ohm_m_s": {"300 K": [0.0093, 0.093, 0.91, 8.2], "600 K": [0.0074, 0.074, 0.73, 6.7], "900 K": [0.0059, 0.059, 0.58, 5.4]}, "conductivity_over_relaxation_time_by_axis_1e18_per_ohm_m_s": {"best conducting": {"300 K": [0.024, 0.24, 2.4, 22], "600 K": [0.019, 0.19, 1.9, 17], "900 K": [0.015, 0.15, 1.4, 13]}, "second": {"300 K": [0.0025, 0.024, 0.23, 1.7], "600 K": [0.0023, 0.023, 0.23, 2.4], "900 K": [0.0024, 0.024, 0.24, 2.5]}, "third": {"300 K": [0.0011, 0.011, 0.1, 0.63], "600 K": [0.00066, 0.0065, 0.064, 0.55], "900 K": [0.00056, 0.0056, 0.056, 0.53]}}, "fermi_level_below_the_valence_band_top_eV": {"300 K": [-0.15, -0.09, -0.03, 0.05], "600 K": [-0.36, -0.24, -0.12, 0.02], "900 K": [-0.58, -0.4, -0.22, -0.03]}, "conductivity_mass_in_electron_masses": {"300 K": [3.0, 3.0, 3.1, 3.5], "600 K": [3.8, 3.8, 3.9, 4.2], "900 K": [4.8, 4.8, 4.8, 5.2]}, "seebeck_mass_in_electron_masses": {"300 K": [5.3, 5.3, 5.3, 4.8], "600 K": [4.2, 4.2, 4.2, 3.8], "900 K": [3.5, 3.5, 3.5, 3.3]}, "highest_power_factor_over_relaxation_time_1e10_W_per_m_K2_s": {"300 K": 14, "600 K": 21, "900 K": 22}, "doping_at_that_power_factor_per_cm3": {"300 K": 5e+20, "600 K": 9e+20, "900 K": 1e+21}, "seebeck_coefficient_at_that_power_factor_microvolt_per_K": {"300 K": 174, "600 K": 184, "900 K": 202}, "gap_of_these_bands_eV": 4.41}, "ground_state": {"method": "r²SCAN", "program": "dft", "energy_above_hull_meV_per_atom": 0, "magnetic_order": "none"}, "notes_on_the_results": {"notes": ["The bands are r²SCAN's, corrected by a fit to HSE06's own levels at 36 k-points. Near the edges the fit misses a point that is left out of it by about 2 meV, on average.", "The bands have a gap of 4.41 eV, against a gap of 3.44 eV in r²SCAN with spin–orbit coupling.", "The sums count the calculated bands' states within 1.2 eV of the band edges, with BoltzTraP2's limit on the Fermi function's argument (fd._FD_XMAX) set to 60. For the second set, our script finds the mean squared velocity at each energy in bins of 0.005 meV, on up to eight randomly shifted k-meshes.", "BoltzTraP2 interpolated the bands from 359 k-points that symmetry leaves distinct, and misses further points near the edges by about 1 meV. The crystal's lattice planes lie up to 12.6 Å apart, so each k-point near a band edge was put on a line of 12 across the zone, at right angles to those planes. As a check, the sums were repeated with lines of half as many, and with a Fourier series that is smoother from one line to the next, each time with other random shifts. That changes the given tables of Seebeck coefficients and conductivities by 5% or less, with a coefficient's size taken as at least 86 μV/K and at most 500.", "The values without an axis are for grains of all orientations side by side. In so low a symmetry the axes are the conductivity's principal ones, which are found anew at each doping and temperature. It can conduct under 5% as well along the third as it does at best, so the coefficient there is of little use.", "The highest power factor is sought among the dopings of 10¹⁷ to 10²¹ per cm³ that give the coefficient the carriers' own sign, and leave the Fermi level within 0.5 eV of the gap. At 900 K it is still rising at one of those limits."]}, "run_times": {"this_property": ["r²SCAN+SOC single point with band energies, 9 runs (24 atoms, 24 k-points): from 18 s (bands at 6 k-points) to 97 s (bands at 60 k-points) on 16 vCPUs, summing to 7.8 min.", "Gaussian-process model of a hybrid's correction to the bands, 3 runs: 1 to 2 s each on 4 vCPUs (AMD EPYC), summing to 5 s.", "HSE06+SOC single point with band energies, 4 runs (24 atoms, 12 k-points, light settings): from 1.7 min (bands at 6 k-points) to 2.1 min (bands at 9 k-points) on 32 vCPUs (AMD EPYC), summing to 7.8 min.", "BoltzTraP2, band interpolation and Boltzmann transport, 3 runs (24 atoms, 26 bands): from 44 s (359 irreducible k-points) to 55 s (230 irreducible k-points) on 4 vCPUs (AMD EPYC), summing to 2.5 min.", "Together these used 6.4 vCPU-hours."]}}